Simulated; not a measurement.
{"formula": "SrGe2O5", "space_group": "C2/c", "property": "Seebeck coefficient against doping and temperature", "of": {"carriers": "electrons"}, "method": {"name": "Boltzmann equation at a constant relaxation time, on HSE06's bands with spin–orbit coupling, as our own script fitted them to its levels and r²SCAN's", "program": "The DFT code and BoltzTraP2 26.3.1"}, "notes": ["BoltzTraP2 interpolated the bands from 246 k-points that symmetry leaves distinct, and misses further points near the edges by about 1 meV.", "Each mass is that of one parabolic band with as many electrons and the same conductivity or Seebeck coefficient.", "The values without an axis are for grains of all orientations side by side. In so low a symmetry the axes are the conductivity's principal ones, which are found anew at each doping and temperature.", "While one sign of carrier conducts, the coefficient depends on how the relaxation time changes with energy, and not on its length. The second set of values has scattering in proportion to the density of states, which in doped crystals missed measurements by more, nearly always falling short, and sometimes had the wrong sign.", "The highest power factor is sought among the dopings of 10¹⁷ to 10²¹ per cm³ that give the coefficient the carriers' own sign, and leave the Fermi level within 0.5 eV of the gap.", "Doping only moves the Fermi level in the static crystal's bands, which is crude at 10²¹ per cm³. Phonon drag and polarons are left out, and whether the crystal can be so doped or so heated isn't calculated.", "The remaining notes are on the crystal's structure and ground state.", "The gap in r²SCAN is typically 20 to 30% too narrow, by our tests."], "caution": "Some of these results are doubtful; see the notes after them.", "values": {"net_doping_per_cm3": [1e+18, 1e+19, 1e+20, 1e+21], "seebeck_coefficient_microvolt_per_K": {"300 K": [-358, -172, -49, null], "600 K": [-448, -254, -94, null], "900 K": [-502, -306, -131, null]}, "seebeck_coefficient_with_scattering_by_density_of_states_microvolt_per_K": {"300 K": [-309, -132, -29, null], "600 K": [-399, -208, -60, null], "900 K": [-451, -256, -89, null]}, "seebeck_coefficient_by_axis_microvolt_per_K": {"best conducting": {"300 K": [-358, -172, -49, null], "600 K": [-448, -255, -94, null], "900 K": [-502, -306, -131, null]}, "second": {"300 K": [-358, -172, -49, null], "600 K": [-448, -254, -94, null], "900 K": [-502, -306, -131, null]}, "third": {"300 K": [-358, -172, -49, null], "600 K": [-448, -254, -93, null], "900 K": [-501, -305, -130, null]}}, "conductivity_over_relaxation_time_1e18_per_ohm_m_s": {"300 K": [0.08, 0.79, 7.4, null], "600 K": [0.077, 0.77, 7.3, null], "900 K": [0.075, 0.74, 7.1, null]}, "conductivity_over_relaxation_time_by_axis_1e18_per_ohm_m_s": {"best conducting": {"300 K": [0.083, 0.82, 7.7, null], "600 K": [0.08, 0.8, 7.6, null], "900 K": [0.078, 0.77, 7.4, null]}, "second": {"300 K": [0.082, 0.81, 7.6, null], "600 K": [0.08, 0.79, 7.5, null], "900 K": [0.077, 0.77, 7.3, null]}, "third": {"300 K": [0.074, 0.73, 6.8, null], "600 K": [0.072, 0.71, 6.7, null], "900 K": [0.069, 0.69, 6.5, null]}}, "fermi_level_above_the_conduction_band_bottom_eV": {"300 K": [-0.04, 0.03, 0.21, null], "600 K": [-0.14, -0.01, 0.2, null], "900 K": [-0.26, -0.07, 0.18, null]}, "conductivity_mass_in_electron_masses": {"300 K": [0.35, 0.36, 0.38, null], "600 K": [0.37, 0.37, 0.39, null], "900 K": [0.38, 0.38, 0.4, null]}, "seebeck_mass_in_electron_masses": {"300 K": [0.35, 0.35, 0.36, null], "600 K": [0.35, 0.35, 0.36, null], "900 K": [0.36, 0.36, 0.36, null]}, "highest_power_factor_over_relaxation_time_1e10_W_per_m_K2_s": {"300 K": 2.4, "600 K": 6.8, "900 K": 12}, "doping_at_that_power_factor_per_cm3": {"300 K": 2e+19, "600 K": 5e+19, "900 K": 9e+19}, "seebeck_coefficient_at_that_power_factor_microvolt_per_K": {"300 K": -130, "600 K": -134, "900 K": -136}, "gap_of_these_bands_eV": 4.35}, "structure": {"cell": {"a": 6.701, "b": 8.995, "c": 6.923, "beta": 112.67}, "sites": [["Sr", "4e", 0, 0.3352, 0.25], ["Ge", "4a", 0, 0, 0], ["Ge", "4e", 0, 0.6918, 0.25], ["O", "4e", 0, 0.063, 0.25], ["O", "8f", 0.1008, 0.1963, 0.6], ["O", "8f", 0.1957, 0.4279, 0.9248]], "relaxed_in": "r²SCAN", "starting_structure": "a guess, made by putting other elements into another crystal's structure, and relaxing or resizing it with learned potentials"}, "ground_state": {"method": "r²SCAN", "program": "dft", "energy_above_hull_meV_per_atom": 11, "magnetic_order": "none"}, "notes_on_the_results": {"notes": ["The bands are r²SCAN's, corrected by a fit to HSE06's own levels at 40 k-points. Near the edges the fit misses a point that is left out of it by about 2 meV, on average.", "The bands have a gap of 4.35 eV, against a gap of 3.22 eV in r²SCAN with spin–orbit coupling.", "Within 0.3 eV of their bottom, the conduction bands have minima at Γ (one valley).", "A null Seebeck coefficient at one doping is where the Fermi level would lie over 0.5 eV beyond the gap, which wasn't calculated."], "on_the_method": {"known_error": "In our only tests with gaps over 1 eV in r²SCAN, on three oxides and TiCoSb, whose gaps reach 2.2 eV, it fell short of all 14 measured coefficients, typically by a third."}}, "run_times": {"this_property": ["r²SCAN+SOC single point with band energies, 6 runs (16 atoms, 48 k-points): from 15 s (bands at 10 k-points) to 38 s (bands at 79 k-points) on 16 vCPUs, summing to 2.6 min.", "Gaussian-process model of a hybrid's correction to the bands, 3 runs: 2 to 3 s each on 4 vCPUs (Intel Xeon), summing to 7 s.", "HSE06+SOC single point with band energies, 2 runs (16 atoms, 3×3×3 k-mesh, light settings): 3.3 min (bands at 18 k-points) and 3.6 min (bands at 12 k-points) on 16 vCPUs.", "BoltzTraP2, band interpolation and Boltzmann transport (16 atoms, 9 bands, 246 irreducible k-points): 5 s on 4 vCPUs (Intel Xeon).", "BoltzTraP2, band interpolation and search for valleys (16 atoms, 9 bands, 246 irreducible k-points): 3 s on 4 vCPUs (Intel Xeon).", "Together these used 2.5 vCPU-hours."]}}